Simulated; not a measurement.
{"formula": "SrMgAlSn2", "space_group": "I-4m2", "property": "Bader charges", "method": {"name": "r²SCAN, with Bader's analysis of the density", "program": "our DFT code", "known_error": "In our tests on over 100 crystals, our DFT code's and VASP's mean charges of an element differed by 0.01 e in the median, and by about 0.3 e at most, in perchlorates, where our DFT code's match a calculation with all the electrons."}, "notes": ["A Bader charge is not an oxidation state: in a salt it's usually smaller, and in an alloy it also counts how the atoms share the space.", "Our own script averages the atoms' charges, and gives any maximum of the density on a bond between two like atoms of a non-metal or metalloid to those atoms.", "Electrons between the atoms, as in an electride, count as an atom's unless the density has a maximum there.", "The values leave out spin–orbit coupling."], "structure": {"cell": {"a": 4.535, "c": 13.18}, "sites": [["Sr", "2a", 0, 0, 0], ["Mg", "2c", 0, 0.5, 0.25], ["Al", "2d", 0, 0.5, 0.75], ["Sn", "4e", 0, 0, 0.3824]], "relaxed_in": "r²SCAN", "starting_structure": "a calculated one from the Alexandria database"}, "values": {"mean_charges_e": {"Sr": 1.4, "Mg": 1.53, "Al": 0.48, "Sn": -1.7}, "mean_basin_volumes_Å3": {"Sr": 21.6, "Mg": 7.2, "Al": 20.6, "Sn": 43.0}}, "ground_state": {"method": "r²SCAN", "program": "our DFT code", "energy_above_hull_meV_per_atom": 62, "magnetic_order": "none"}, "run_times": {"this_property": ["Our DFT code, r²SCAN single point with Bader charges (5 atoms, 800 k-points): 23 s on 4 vCPUs (Intel Xeon)."]}}